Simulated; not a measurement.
{"material": "amorphous As₄₈Se₅₂", "nominal_atomic_percent": {"As": 48.0, "Se": 52.0}, "how_its_cells_were_made": "A learned potential (a NEP) cooled 6 melts of about 100 atoms (starting temperature 1200 K) at 0.7 K/ps, under 0.3 GPa, and another, PET-MAD, annealed them. VASP, in r²SCAN+rVV10 without spin, then relaxed each glass's atoms and volume at 0 K. The melts were cooled under a load, which was chosen to bring six trial glasses near their measured densities. So fast a quench leaves more disorder than a real glass has, and the composition may really crystallise or unmix.", "cell": "Number 2 of 6. One cell's values scatter about the glass's.", "atoms_in_the_cell": {"As": 48, "Se": 52}, "structure": {"method": "A learned potential's quench, last relaxed in r²SCAN+rVV10 by our DFT code.", "cubic_cell_side_angstrom": 14.133, "positions_angstrom": {"As": [[4.09, 12.46, 0.32], [1.0, 10.07, 7.99], [6.2, 12.61, 10.51], [11.14, 2.45, 11.1], [8.37, 9.26, 9.16], [0.14, 1.22, 10.96], [5.17, 13.13, 3.81], [12.0, 5.98, 2.12], [11.68, 8.59, 7.05], [1.33, 3.44, 13.73], [0.44, 2.28, 6.2], [9.2, 0.76, 6.71], [1.5, 1.26, 8.19], [5.26, 5.04, 0.58], [7.45, 5.1, 1.76], [1.34, 13.64, 2.44], [12.51, 1.32, 3.76], [3.37, 0.56, 6.68], [10.61, 11.36, 11.42], [13.1, 5.64, 12.66], [8.02, 11.6, 1.84], [4.15, 6.32, 10.81], [4.3, 11.36, 6.42], [3.82, 11.88, 10.21], [8.03, 4.0, 4.93], [6.93, 7.79, 6.29], [8.89, 0.47, 0.74], [11.88, 8.59, 4.58], [7.95, 9.68, 13.1], [3.53, 0.99, 11.44], [4.51, 2.43, 9.61], [3.28, 6.06, 3.28], [10.24, 4.2, 13.88], [4.75, 7.26, 1.65], [7.91, 1.45, 8.71], [7.35, 5.14, 8.21], [1.32, 6.36, 1.79], [7.03, 2.27, 3.37], [9.82, 0.51, 10.11], [2.31, 9.55, 0.66], [6.34, 9.41, 11.19], [11.34, 8.21, 13.59], [0.47, 6.31, 8.6], [1.6, 8.48, 6.1], [1.79, 13.42, 14.07], [9.49, 9.56, 2.17], [11.61, 13.32, 2.81], [1.18, 4.87, 11.72]], "Se": [[6.01, 0.89, 5.06], [7.01, 11.5, 3.99], [6.77, 7.06, 2.99], [13.97, 5.35, 3.36], [6.14, 3.99, 6.41], [11.1, 0.16, 8.13], [6.38, 10.22, 0.68], [5.78, 0.27, 12.07], [13.48, 0.21, 5.67], [11.46, 10.18, 0.81], [8.9, 6.52, 6.89], [13.72, 1.95, 13.22], [0.42, 8.48, 9.67], [13.67, 7.93, 13.08], [9.11, 1.15, 3.04], [6.1, 7.16, 12.01], [1.01, 11.24, 13.48], [8.71, 6.08, 14.1], [7.61, 10.0, 7.06], [10.58, 6.64, 3.95], [4.08, 3.94, 2.42], [10.87, 3.86, 2.06], [13.04, 10.59, 6.86], [12.76, 13.59, 10.98], [4.09, 10.19, 11.86], [9.86, 3.04, 6.19], [2.22, 12.58, 6.22], [0.21, 1.63, 2.3], [5.87, 7.05, 8.33], [2.53, 2.0, 4.97], [3.48, 2.35, 13.41], [13.63, 12.09, 2.63], [13.0, 2.86, 9.66], [11.26, 0.02, 0.54], [10.01, 4.55, 10.55], [2.47, 6.6, 7.3], [10.65, 8.98, 11.35], [10.17, 10.3, 4.31], [8.67, 11.93, 12.78], [6.39, 13.69, 8.39], [5.5, 4.26, 10.81], [13.02, 6.59, 6.8], [4.19, 10.2, 8.54], [9.46, 11.35, 9.26], [11.87, 6.03, 10.56], [5.26, 0.02, 1.65], [0.97, 8.67, 2.47], [3.74, 9.35, 5.25], [2.72, 6.41, 12.77], [2.48, 3.4, 8.77], [8.5, 2.52, 13.6], [3.36, 11.06, 2.17]]}}, "density": {"method": "The volume that VASP's r²SCAN+rVV10 gave after the learned potential's quench.", "known_error": "It was about 4% under the measured density in 32 chalcogenide glasses and films.", "g_per_cm3": 4.53}, "thermal_conductivity": {"method": "Calculated by the harmonic theory of Allen and Feldman, in r²SCAN+rVV10 without spin, by our plane-wave PAW DFT code. That relaxed the cell's atoms again at its volume, to 0.003 eV/Å, and found its force constants by perturbation theory, at 300 eV and Γ. They were interpolated to 4×4×4 wavevectors, with the long-ranged forces of the Born charges. A mode's diffusivity sums its couplings to the others by the heat flux, and we gave that sum's delta function a Gaussian's standard deviation of 0.39 meV, which is four spacings of the lower half of the modes. The modes have Bose–Einstein statistics, and the structure is frozen at every temperature. Anharmonicity, the long free paths of sound waves, any electrons' heat and a film's interfaces are left out.", "known_error": "It usually reads low, and it failed its check on changes. For about 35 chalcogenide glasses and films at room temperature, it gave a median of about 0.75 of the measured value, and 0.6 to 1.15 for eight in ten. Most bulk selenides read about 0.7, as did Ge₂Sb₂Te₅, the best-measured film, while one laboratory's films and two Te-rich glasses mostly read high. It followed the changes among bulk Ge–Ga–Se glasses, but among like tellurides it did worse than assuming none. Other temperatures are unchecked, and many such glasses soften or crystallise below 600 K.", "at_300_k_w_per_m_k": 0.152, "along_x_y_and_z_at_300_k_w_per_m_k": [0.169, 0.149, 0.137], "by_temperature_w_per_m_k": {"100 K": 0.136, "150 K": 0.145, "200 K": 0.149, "250 K": 0.151, "300 K": 0.152, "400 K": 0.153, "500 K": 0.154, "600 K": 0.154}}, "dielectric_response": {"method": "Perturbation theory in r²SCAN+rVV10 by our DFT code, on one shifted k-point, with the ions' part from the harmonic modes at Γ. One soft mode can dominate that part in a cell.", "known_error": "These weren't checked against measurements, and defect levels in a quenched cell's gap can inflate them. In 99 chalcogenide cells the electronic constant was a median 6% above that of a method in VASP, and the static one 9%. In this cell, the program warned that the k-points may be too few for this response.", "electronic_dielectric_constant": 9.28, "static_dielectric_constant": 12.4, "mean_born_charges_e": {"As": 1.27, "Se": -1.17}}, "run_times": ["r²SCAN+rVV10 relaxation, perturbation theory with a field and Allen–Feldman sums in our DFT code (100 atoms): 979 s on 16 vCPUs (AMD EPYC)."]}